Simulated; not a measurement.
{"formula": "AgAuTeSe3", "space_group": "P2_1/m", "property": "point defect", "of": {"defect": "N on Se's site", "site": ["Se", "2e", 0.3977, 0.25, 0.35]}, "method": {"name": "HSE06 supercell at one k-point, with the atoms held where r²SCAN+rVV10 left them after a search in PBEsol, and corrected for its size", "program": "VASP 6.6.1, with our DFT code for the band gap and the permittivities, and pydefect 0.10.1 for the correction", "known_error": "Only two deep acceptors' levels were checked, which were 0.06 and 0.13 eV deeper than measured; those tests had no host whose gap r²SCAN closes."}, "notes": ["The remaining notes are on the crystal's structure and ground state.", "r²SCAN+rVV10 puts Cu's and Ag's filled d levels too high, so such a compound's gap is typically 0.6 to 1.1 eV too narrow, and can close."], "caution": "Some of these results are doubtful; see the notes after them.", "structure": {"cell": {"a": 4.437, "b": 7.856, "c": 8.646, "beta": 96.69}, "sites": [["Ag", "2e", 0.4893, 0.25, 0.6482], ["Au", "2a", 0, 0, 0], ["Te", "2e", 0.3828, 0.25, 0.9502], ["Se", "2e", 0.3977, 0.25, 0.35], ["Se", "4f", 0.0628, 0.0102, 0.2923]], "relaxed_in": "r²SCAN+rVV10", "starting_structure": "a calculated one, made by putting other elements into a structure from the Materials Project or the Crystallography Open Database and relaxing it with the learned potential PET-OMat"}, "values": {"host_band_gap_eV": 0.22, "stable_charges": [0], "further_charges_may_be_stable": true, "transition_levels": []}, "ground_state": {"method": "r²SCAN+rVV10", "program": "our DFT code", "energy_above_hull_meV_per_atom": 36, "magnetic_order": "none"}, "notes_on_the_results": {"notes": ["Charges from +1 to −3 were calculated, in a supercell of 48 atoms whose images lie 11.6 Å apart. There, at one mean-value k-point, away from Γ, VASP relaxed 17 defect structures with PBEsol, and then, with r²SCAN+rVV10, the best at each charge that the defect held. A relaxation stops, often at its first step in the second functional, once it is predicted to gain under 4 meV more in the first or 8 meV in the second, and that gain is counted. One that runs out of steps may have up to 50 meV left. The size correction (after Kumagai and Oba) uses a static permittivity of 11 to 28 by axis, from our DFT code's perturbation theory with r²SCAN. That functional gives this crystal next to no gap, so the permittivity is a rough one, from a coarse k-mesh that avoids the points of high symmetry, and with the response to a field in HSE06. Of two sites it is on the one that is lowest at a charge of −1, by 0.54 eV in PBEsol. Its other charges were started only there, and on another site its levels may differ.", "VASP then ran HSE06 on three of the defect's structures and on the perfect cell, with the atoms held. Those are the states that were stable in r²SCAN or might become so, and the hybrid hasn't tested any other charge. The valence-band top is the perfect cell's highest level, moved by r²SCAN's step from its k-point to the true top, and the gap of 0.2 eV is HSE06's by our DFT code. Spin–orbit coupling is left out, and may narrow that gap by up to a few tenths of an eV.", "The defect is neutral at every Fermi level, with no level found in the gap. No positive state was found to be stable in the gap (though the crossing (+1/0) lies only 0.30 eV inside the valence band). No negative state was found to be stable in the gap (though the crossing (0/−1) lies only 0.04 eV inside the conduction band).", "Counting from the valence-band top, the study from r²SCAN+rVV10's energies, in the same gap, has (0/−1) at 0.18 eV.", "At a charge of 0, with one unpaired electron and 51% of the atoms' spin on one N, it has 2 Se at 1.83 Å and 1 Ag at 2.22 Å, where Se had 2 Se at 2.42 Å and 1 Ag at 2.56 Å, and lies 0.8 Å off the site.", "By a count of its electrons this N is a single acceptor, with a closed shell at a charge of −1. That misses being stable by no more than this method can err, so it may well be stable. In our runs such a defect very seldom keeps an odd electron at every Fermi level, so another stable charge and its level may well have been missed. Only the nearest neighbours are listed, so longer bonds may be left out.", "In r²SCAN+rVV10 the crystal's bands meet or nearly do, so its step to the valence-band top is rough."]}, "run_times": {"this_property": ["Our DFT code, r²SCAN single point, 2 runs (12 atoms): 9 s (45 k-points) and 44 s (300 k-points) on 4 vCPUs (Intel Xeon 6975P-C).", "Our DFT code, r²SCAN single point with band energies, 3 runs (12 atoms): from 22 s (160 k-points, bands at 10 k-points) to 40 s (160 k-points, bands at 248 k-points) on 4 vCPUs, summing to 85 s.", "Our DFT code, HSE06 single point with band energies (12 atoms, 54 k-points, bands at 7 k-points): 5.2 min on 16 vCPUs (Intel Xeon Platinum 8488C).", "Our DFT code, HSE06 single point (12 atoms, 54 k-points): 3.8 min on 16 vCPUs (AMD EPYC).", "Our DFT code, r²SCAN DFPT permittivity and Born charges with their ground state, stopped by an error (12 atoms, 45 k-points): 6.9 min on 16 vCPUs (Intel Xeon).", "Our DFT code, HSE06 DFPT permittivity and Born charges with their ground state (12 atoms, 45 k-points): 31 min on 32 vCPUs (AMD EPYC).", "Our DFT code, r²SCAN DFPT Γ-point phonons with their ground state (12 atoms, 45 k-points): 69 min on 4 vCPUs (Intel Xeon 6975P-C).", "pydefect, finite-size charge corrections, 18 runs: 2 to 3 s each on 4 vCPUs, summing to 37 s.", "Its runs, timed or not, include those on the perfect crystal, and the semilocal search for the defect's structures."]}}